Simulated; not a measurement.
{"formula": "Ca2Ge2Si", "space_group": "C2/m", "property": "optical response and colour of a metal", "method": {"name": "r²SCAN", "program": "dft", "known_error": "In our tests on 21 metals, its reflectance near 633 nm missed the measured one by 4 percentage points in the median, but by 19 to 28 in copper, TiN and AuAl₂, and in an earlier test by 38 in VN."}, "notes": ["The spectrum is that of independent particles, without local fields or spin–orbit coupling. The free electrons' damping isn't calculated, but taken as 0.1 eV. The transitions between bands are smeared by 0.1 eV, and their lifetimes, which would smooth peaks and dips, are left out.", "A reflectance is a flat surface's at normal incidence, and the colour is that of its mirror reflection in daylight. They and ε are means over polarisations. The film is free-standing and has that mean ε, and the sunlight is AM1.5G. The sphere is far smaller than the wavelength, and a value for a range is a mean over photon energy. The dip is the lowest clear local minimum from 390 to 750 nm, and its place is only rough.", "The lowest plasmon is taken as the first energy at which ε₁ rises through zero with an ε₂ under 2, or under 5 if that zero is sharp. The strongest peak of energy loss can lie far higher. Over 8 eV ε₁ often grazes zero, so the plasmon can be many eV wide, and another zero could have counted. Its energy hasn't been tested against measurement."], "structure": {"cell": {"a": 11.423, "b": 4.319, "c": 10.253, "beta": 115.07}, "sites": [["Ca", "4i", 0.1053, 0, 0.4079], ["Ca", "4i", 0.2776, 0, 0.8401], ["Ge", "4i", 0.0723, 0, 0.9386], ["Ge", "4i", 0.3898, 0, 0.3839], ["Si", "4i", 0.4732, 0, 0.2002]], "relaxed_in": "r²SCAN", "starting_structure": "a calculated one from the Alexandria database"}, "values": {"unscreened_plasma_energy_of_free_electrons_eV": 2.11, "least_unscreened_plasma_energy_over_polarisations_eV": 1.66, "polarisation_of_plasmon_and_onset": "in the direction in which the crystal conducts best", "lowest_plasmon_eV": 14.01, "interband_onset_eV": null, "reflectance_percent": {"450 nm": 42, "550 nm": 40, "633 nm": 41, "650 nm": 40}, "permittivity_at_633_nm": {"ε1": 7.0, "ε2": 13}, "dip_in_reflectance": {"wavelength_nm": 570, "reflectance_percent": 40}, "interband_ε2": {"0.5 eV": 31, "0.75 eV": 18, "1 eV": 19, "1.25 eV": 21, "1.5 eV": 17, "2 eV": 13, "3 eV": 16, "5 eV": 7.5}, "colour_CIELAB": {"L*": 69, "a*": 2, "b*": -3, "C*": 3}, "sunlight_absorbed_by_an_opaque_piece_percent": 54, "daylight_through_a_10_nm_film_percent": 33, "width_of_hyperbolic_range_eV": 0.0, "absorption_of_a_small_sphere_in_water_um2_per_um3": {"400 to 700 nm": 12, "700 to 1350 nm": 5.9}, "mean_interband_ε2_from_800_to_2500_nm": 20}, "ground_state": {"method": "r²SCAN", "program": "dft", "energy_above_hull_meV_per_atom": 70, "magnetic_order": "none"}, "notes_on_the_results": {"notes": ["The free electrons' plasma energy is 2.11 eV (2.8 along b, 1.8 along c and 1.7 perpendicular to the bc plane). The plasmon is given for light polarised in the direction in which the crystal conducts best. That polarisation's ε₁ first rises through zero at 1.73 eV, but with an ε₂ of 10 that is too damped to count as a plasmon. The lowest zero that is sharp, or has little loss, is the plasmon at 14.01 eV.", "Up to 8 eV, the mean ε₂ of the transitions between bands has a local peak of 19 at 3.3 eV. For light polarised in the direction in which the crystal conducts best, the ε₂ of the transitions between bands is already over 1 at 0.3 eV, the lowest energy that is looked at, so no onset is given. A clear window, in which it stays under 1 just above the plasmon, is looked for only where the plasmon lies under 5 eV.", "At 633 nm, by axis, ε is 4.9 + 11i at 53° from a, 5.3 + 10i along b and 11 + 19i at 28° from c. Depending on the polarisation, the reflectance runs from 36 to 49%, a contrast of 12 points by the unrounded values.", "The absorption of a small sphere of it in water has no strong, clear peak between 0.5 and 5 eV, but rises to 69 μm² per μm³ by 5 eV. The sphere's plasmon needs ε₁ near −3.5 and a small ε₂.", "From 0.31 eV to 1.73 eV, ε₁ is negative for one polarisation and positive for another, and that is the widest of several such stretches. But to count as hyperbolic it has to be larger in size than ε₂ in both, and no such range is 0.05 eV wide. Within that stretch it comes nearest at 0.56 eV, where ε is −27 + 51i along b and 15 + 15i at 50° from c."]}, "run_times": {"this_property": ["r²SCAN single point with independent-particle optics (10 atoms, 288 k-points, 144-point k-mesh for the optics, 138 bands, k·p interpolation between the k-points): 40 s on 16 vCPUs (AMD EPYC)."]}}